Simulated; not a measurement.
{"series": "Core levels after adsorption of H2O2 on Si(100)", "what_changes": "how the surface is ended", "about": "These values are gathered from the members' own records, and the series may have further members that aren't given here. A pair of members is compared in the methods that have both. The methods disagree on it if two put it in opposite orders, each by more than any stated margin, and it's otherwise too close to tell if one is within that margin. Signs are counted likewise. A percentage is null where the mean size is within the margin. Agreement between methods doesn't show that they're right.", "quantities": [{"quantity": "O 1s binding energy from the clean face's vacuum level, in eV", "methods_and_checks": ["Plane-wave PAW DFT in VASP 6.6.1, as the difference of total energies with and without a core hole, corrected on a surface for the hole's periodic images. Each functional takes the same structure, which r²SCAN+rVV10 in our DFT code relaxed, mostly from a learned potential's proposal. Each element's binding energies are tied to one measured line, so the functionals' agreement on their size shows little, and it's their changes between members that test them. The runs have a frozen core, and on our test molecules r²SCAN's 2p shifts of Al, Si, P and S were on average 6 to 7% larger than all-electron PySCF's, by up to 0.6 eV, and some metals' were off by as large a share or more. A small shift whose initial- and final-state parts nearly cancel can be off by a larger one. A member with unlike atoms of an element gives the sort that its note names. Unless the quantity names an element, that atom can be of another element from one member to the next, as the one that binds comes first. Outside metals each face has its own zero, its vacuum level, so a change of binding energy between faces includes that of their potentials, and spectra wouldn't show it as it stands. Members can differ in their site and coverage, and their own records have the known errors."], "members": [{"member": "bare Si(100), with buckled dimers (p(2×2))", "note": "1s of O in H2O2, bonded to H and O, and to Si of the surface; its own record has a doubt. Its energy was slow to settle, probably as electrons drifted into a level that the hole pulls down, so every functional's value may include some or all of that transfer.", "r²SCAN": 539.58, "HSE06": 539.92, "PBEsol": 539.37}, {"member": "Si(100)-(2×1), with one OH and one H on each dimer, and every OH on the same side of the row", "note": "1s of O in H2O2 (which has no bond to the surface), bonded to H and O; its own record has a doubt. Its energy was slow to settle, probably as electrons drifted into a level that the hole pulls down, so every functional's value may include some or all of that transfer.", "r²SCAN": 537.59, "HSE06": 537.95, "PBEsol": 537.48}], "agreement": {"margin": 0.1, "all methods": {"on_each_member's_sign": {"agree": 2, "disagree": 0}, "on_each_pair's_order": {"agree": 1, "disagree": 0}}, "HSE06 against r²SCAN": {"on_each_member's_sign": {"agree": 2, "disagree": 0}, "on_each_pair's_order": {"agree": 1, "disagree": 0}, "mean_difference": 0.35, "mean_absolute_difference_as_percent_of_the_mean_size": 0.1, "mean_absolute_difference_in_changes_between_members_as_percent_of_their_mean_size": 1.0}, "PBEsol against r²SCAN": {"on_each_member's_sign": {"agree": 2, "disagree": 0}, "on_each_pair's_order": {"agree": 1, "disagree": 0}, "mean_difference": -0.16, "mean_absolute_difference_as_percent_of_the_mean_size": 0.0, "mean_absolute_difference_in_changes_between_members_as_percent_of_their_mean_size": 5.0}}}, {"quantity": "shift from free H2O2's O bonded to H and O, in eV", "methods_and_checks": ["Plane-wave PAW DFT in VASP 6.6.1, as the difference of total energies with and without a core hole, corrected on a surface for the hole's periodic images. Each functional takes the same structure, which r²SCAN+rVV10 in our DFT code relaxed, mostly from a learned potential's proposal. Each element's binding energies are tied to one measured line, so the functionals' agreement on their size shows little, and it's their changes between members that test them. The runs have a frozen core, and on our test molecules r²SCAN's 2p shifts of Al, Si, P and S were on average 6 to 7% larger than all-electron PySCF's, by up to 0.6 eV, and some metals' were off by as large a share or more. A small shift whose initial- and final-state parts nearly cancel can be off by a larger one. A member with unlike atoms of an element gives the sort that its note names. Unless the quantity names an element, that atom can be of another element from one member to the next, as the one that binds comes first. Outside metals each face has its own zero, its vacuum level, so a change of binding energy between faces includes that of their potentials, and spectra wouldn't show it as it stands. Members can differ in their site and coverage, and their own records have the known errors."], "members": [{"member": "bare Si(100), with buckled dimers (p(2×2))", "note": "1s of O in H2O2, bonded to H and O, and to Si of the surface; counted from free H2O2's O bonded to H and O; its own record has a doubt. Its energy was slow to settle, probably as electrons drifted into a level that the hole pulls down, so every functional's value may include some or all of that transfer.", "r²SCAN": -1.29, "HSE06": -0.98, "PBEsol": -1.6}, {"member": "Si(100)-(2×1), with one OH and one H on each dimer, and every OH on the same side of the row", "note": "1s of O in H2O2 (which has no bond to the surface), bonded to H and O; counted from free H2O2's O bonded to H and O; its own record has a doubt. Its energy was slow to settle, probably as electrons drifted into a level that the hole pulls down, so every functional's value may include some or all of that transfer.", "r²SCAN": -3.28, "HSE06": -2.94, "PBEsol": -3.49}], "agreement": {"margin": 0.1, "all methods": {"on_each_member's_sign": {"agree": 2, "disagree": 0}, "on_each_pair's_order": {"agree": 1, "disagree": 0}}, "HSE06 against r²SCAN": {"on_each_member's_sign": {"agree": 2, "disagree": 0}, "on_each_pair's_order": {"agree": 1, "disagree": 0}, "mean_difference": 0.325, "mean_absolute_difference_as_percent_of_the_mean_size": 14.2, "mean_absolute_difference_in_changes_between_members_as_percent_of_their_mean_size": 1.5}, "PBEsol against r²SCAN": {"on_each_member's_sign": {"agree": 2, "disagree": 0}, "on_each_pair's_order": {"agree": 1, "disagree": 0}, "mean_difference": -0.26, "mean_absolute_difference_as_percent_of_the_mean_size": 11.4, "mean_absolute_difference_in_changes_between_members_as_percent_of_their_mean_size": 5.0}}}]}